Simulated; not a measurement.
{"formula": "Na3Ca2NbSe6", "space_group": "C2/m", "property": "relaxed structure and formation energy", "method": {"name": "r²SCAN+rVV10", "program": "dft"}, "notes": ["A learned potential took the relaxation's first steps, and DFT finished it. No distortion of lower symmetry was looked for, except any that an order of spins or orbitals brings, so the crystal may be unstable against one.", "The hull is built from a list of measured and predicted phases of these elements, in the same method. Most of those were relaxed by a learned potential and then loosely by DFT, which in a few left the potential's cell as it was.", "In our tests the cohesive energies of 22 transition metals missed by 0.4 eV per atom on average, and a compound carries its elements' errors in proportion.", "A label such as Na1 counts that element's sites, in the structure's order.", "The formation energy is relative to bcc Na, fcc Ca, bcc Nb and trigonal Se.", "Our list of phases has no other structure of this formula, so none was compared."], "caution": "Some of these results are doubtful; see the notes after them.", "structure": {"cell": {"a": 7.036, "b": 12.19, "c": 7.169, "beta": 109.31}, "sites": [["Na", "2a", 0, 0, 0], ["Na", "4g", 0, 0.328, 0], ["Ca", "4h", 0, 0.1664, 0.5], ["Nb", "2d", 0, 0.5, 0.5], ["Se", "4i", 0.2748, 0, 0.7258], ["Se", "8j", 0.2281, 0.348, 0.7283]], "relaxed_in": "r²SCAN+rVV10", "before_relaxation": {"source": "a calculated one from the Alexandria database", "space_group": "C2/m", "cell": {"a": 7.108, "b": 12.326, "c": 7.312, "beta": 109.15}, "sites": [["Na", "2a", 0, 0, 0], ["Na", "4g", 0, 0.3293, 0], ["Ca", "4h", 0, 0.1666, 0.5], ["Nb", "2d", 0, 0.5, 0.5], ["Se", "4i", 0.2742, 0, 0.7223], ["Se", "8j", 0.2268, 0.3485, 0.7256]]}}, "values": {"formation_energy_eV_per_atom": -1.522, "energy_above_hull_meV_per_atom": 29, "cohesive_energy_eV_per_atom": 4.09, "band_gap_eV": 0.86, "gap_is_direct": false, "least_direct_gap_eV": 0.99, "density_g_per_cm3": 4.1, "volume_Å3_per_atom": 24.18, "magnetic_order": "none", "dimensions_of_bonding": 3, "is_polar": false, "nearest_neighbours_Å": {"Nb–Se": 2.61, "Ca–Se": 2.9, "Na–Se": 2.9}, "neighbours": {"Na1": "6 Se (4 at 2.90 and 2 at 3.18 Å) [NaSe₆ octahedron, angles 79 to 101°]", "Na2": "6 Se (2 at 2.91, 2 at 2.95 and 2 at 3.10 Å) [NaSe₆ octahedron, angles 78 to 97°]", "Ca": "6 Se (4 at 2.90 and 2 at 2.91 Å) [CaSe₆ octahedron, angles 80 to 95°]", "Nb": "6 Se (2 at 2.61 and 4 at 2.64 Å) [NbSe₆ octahedron]", "Se1": "1 Nb at 2.61 Å, 2 Ca at 2.90 Å and 3 Na (2 at 2.95 and 1 at 3.18 Å)", "Se2": "1 Nb at 2.64 Å, 2 Ca at 2.90 and 2.91 Å and 3 Na (1 at 2.90, 1 at 2.91 and 1 at 3.10 Å)"}, "shortest_distances_of_other_pairs_Å": {"Na–Na": 4.0}, "lowest_mixture_of_other_formulas": [{"formula": "Na3NbSe4", "space_group": "C2/m", "share_of_atoms": 0.667, "formation_energy_eV_per_atom": -1.157, "structure_is_by_analogy": true}, {"formula": "CaSe", "space_group": "Fm-3m", "share_of_atoms": 0.333, "formation_energy_eV_per_atom": -2.337, "structure_is_from": "the Materials Project"}], "energy_above_that_mixture_meV_per_atom": 29}, "notes_on_the_results": {"notes": ["Through its 6 Se, each Na shares edges with 6 Na, 4 Ca and 2 Nb, and corners with 4 Ca and 2 Nb. Through its 6 Se, Ca shares edges with 6 Na, 3 Ca and 3 Nb, and corners with 6 Na. Through its 6 Se, Nb shares edges with 6 Na and 6 Ca, and corners with 6 Na.", "No moments survive from a start with parallel spins.", "The band gap is indirect, from Γ to the zone-boundary point k = (0.5, 0.5, −0.5). The least direct gap lies at Γ. Here k is in the reciprocal axes of the conventional cell.", "At its size, the gap in r²SCAN+rVV10 is typically 20 to 40% too narrow, by our tests, and can be under half the real one."], "on_the_method": {"known_error": "On compounds with a large volume per atom in our tests, it missed measured formation enthalpies by 0.06 eV per atom and volumes by 1.7% on average. Its competing phases and elements may have used any of our builds. Put on one zero, their energies agreed within 0.13 meV per atom in nine of ten, but about one magnetic run in fifty ended in another state."}}, "run_times": {"relaxation_and_ground_state": ["The learned potential PET-MAD, first guess at the structure, which DFT may not use (12 atoms): 9 s on 4 vCPUs (AMD EPYC).", "r²SCAN+rVV10 single point (12 atoms, 36 k-points, spin-polarised): 28 s on 4 vCPUs (Intel Xeon).", "r²SCAN+rVV10 single point, 2 runs (12 atoms): 10 s (135 k-points) and 11 s (192 k-points) on 16 vCPUs.", "r²SCAN+rVV10 relaxation (12 atoms, 4×4×4 k-mesh, 5 steps): 10 s on 16 vCPUs (Intel Xeon).", "r²SCAN+rVV10 single point with band energies, 2 runs (12 atoms, 100 k-points): 9 s (bands at 13 k-points) and 18 s (bands at 151 k-points) on 16 vCPUs (Intel Xeon).", "Together these used 18 vCPU-minutes."]}}